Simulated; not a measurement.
{"formula": "TmP5", "space_group": "P2_1/m", "property": "relaxed structure and formation energy", "method": {"name": "r²SCAN", "program": "our DFT code", "known_error": "On compounds of trivalent lanthanides with 4f in the core in our tests, it missed measured volumes by 1.5% and five formation enthalpies by 0.1 eV per atom on average. Its competing phases and elements may have used one too. Put on one zero, their energies agreed within 0.13 meV per atom in nine of ten, but about one magnetic run in fifty ended in another state."}, "notes": ["A learned potential took the relaxation's first steps, and DFT finished it. No distortion of lower symmetry was looked for, except any that an order of spins or orbitals brings, so the crystal may be unstable against one.", "The hull is built from a list of measured and predicted phases of these elements, in the same method. Most of those were relaxed by a learned potential and then loosely by DFT, which in a few left the potential's cell as it was.", "A label such as P1 counts that element's sites, in the structure's order.", "Our list of phases has no other structure of this formula, so none was compared.", "Tm is calculated as trivalent, with its 4f electrons held in the core, so their moment and levels are left out. Its PAW file is pslibrary's, regenerated with an added f projector that was set by agreement with VASP."], "caution": "Some of these results are doubtful; see the notes after them.", "structure": {"cell": {"a": 4.926, "b": 9.335, "c": 5.314, "beta": 102.45}, "sites": [["Tm", "2e", 0.0014, 0.25, 0.3474], ["P", "2e", 0.275, 0.25, 0.8916], ["P", "4f", 0.285, 0.5286, 0.4041], ["P", "4f", 0.3841, 0.5929, 0.0437]], "relaxed_in": "r²SCAN", "before_relaxation": {"source": "a calculated one from the Materials Project", "space_group": "P2_1/m", "cell": {"a": 4.924, "b": 9.321, "c": 5.31, "beta": 102.41}, "sites": [["Tm", "2e", 0.0008, 0.25, 0.3473], ["P", "2e", 0.2758, 0.25, 0.8914], ["P", "4f", 0.2857, 0.5284, 0.4037], ["P", "4f", 0.3848, 0.5929, 0.0443]]}}, "values": {"formation_energy_eV_per_atom": -0.632, "energy_above_hull_meV_per_atom": 0, "band_gap_eV": 0.33, "gap_is_direct": false, "least_direct_gap_eV": 0.94, "density_g_per_cm3": 4.51, "volume_Å3_per_atom": 19.89, "magnetic_order_without_4f_moments": "none", "dimensions_of_bonding": 3, "is_polar": false, "nearest_neighbours_Å": {"P–P": 2.16, "Tm–P": 2.89}, "neighbours": {"Tm": "8 P at 2.89 to 3.02 Å [1 more P at 3.86 Å]", "P1": "2 P at 2.20 Å (84° apart) and 2 Tm at 2.92 and 3.02 Å", "P2": "2 P at 2.16 and 2.21 Å (96° apart) and 2 Tm at 2.94 and 2.97 Å", "P3": "3 P (1 at 2.16, 1 at 2.18 and 1 at 2.20 Å) and 1 Tm at 2.89 Å"}, "lowest_mixture_of_other_formulas": [{"formula": "P", "space_group": "P2/c", "share_of_atoms": 0.667, "formation_energy_eV_per_atom": -0.02, "lies_below_the_elements_reference": true}, {"formula": "TmP", "space_group": "Fm-3m", "share_of_atoms": 0.333, "formation_energy_eV_per_atom": -1.857, "structure_is_from": "the Materials Project"}], "energy_above_that_mixture_meV_per_atom": 0}, "notes_on_the_results": {"notes": ["With a gap as narrow as this crystal's, r²SCAN can put the wrong valley lowest, as it does in Ge.", "The formation energy is relative to hcp Tm (with weak ferromagnetic 5d moments in r²SCAN; another order or stacking of that metal may lie slightly lower) and black P (measured enthalpies start from red P or else from white P, which lies higher).", "The relaxed crystal is itself among the listed phases, one from the Materials Project, and the Materials Project or the COD lists a sample in its space group.", "Formation energies here have false steps from one lanthanide to the next. The energy above the hull mostly cancels these steps. These calculations overstate the lanthanides' contraction. In our r²SCAN tests against measured cells, insulators' volumes were typically 2% too large with Pr or Nd and 1 to 2% too small with Dy to Tm, against 0.5% too large with Y, La or Lu.", "No moments survive from a start with parallel spins.", "The band gap is indirect, from the zone-boundary point k = (0.5, 0, 0) to a point near k = (0, 0.1, 0.5). The least direct gap lies at a point near k = (0, 0.17, 0.5). Here k is in the reciprocal axes of the conventional cell.", "In r²SCAN, a gap as narrow as this crystal's is often half the real one, or less."]}, "run_times": {"relaxation_and_ground_state": ["Our DFT code, r²SCAN single point, 3 runs (12 atoms): from 9 s (40 k-points, spin-polarised) to 17 s (160 k-points) on 4 vCPUs (AMD EPYC), summing to 42 s.", "Our DFT code, r²SCAN relaxation (12 atoms, 80 k-points, 7 steps): 9 s on 16 vCPUs (AMD EPYC).", "Our DFT code, r²SCAN single point with band energies (12 atoms, 108 k-points, bands at 193 k-points): 12 s on 16 vCPUs (AMD EPYC).", "Our DFT code, r²SCAN single point with band energies, 2 runs (12 atoms, 108 k-points): 7 s (bands at 8 k-points) and 13 s (bands at 31 k-points) on 4 vCPUs (AMD EPYC).", "Together these used 9.7 vCPU-minutes."]}}